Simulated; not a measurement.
{"fragment": "Co(Me-amd)2", "formula": "CoC8H18N4", "covered_by": "CH3*, 8 in the cell, or 5.1 a nm²", "abbreviations": {"Me-amd": "N,N'-dimethylacetamidinate, C4H9N2"}, "face": "CoSi(100)", "about": "Part of a network of reactions for the thermal atomic layer deposition of CoSi on itself. The slab was cut from the crystal at rev-vdW-DF2's lattice (a = 4.419 Å), and is 7.5 Å thick, with its lowest 50% of atoms held and Co and Si outermost. In rev-vdW-DF2 it had the lowest surface energy, by only 1 to 3%, of 29 endings of 6 low-index faces that aren't polar, each in its smallest cell, at chemical potentials midway between those of the film's equilibria with its two neighbouring solids. In rev-vdW-DF2's tests of this slab with Cl, CO and an adatom, a finer k-mesh than the energies' moved an energy of adsorption by up to 0.008 eV (0.5%), a wider cell (where the site was the same) by 0.005 eV (0.3%), and more held layers by 0.01 eV (0.7%), where the percentages are of those energies' mean size. The clean slab has no moment in rev-vdW-DF2, but r²SCAN+rVV10 has a magnetic state that is 20 meV an atom lower, which isn't used.", "method": "Plane-wave PAW DFT in our DFT code. rev-vdW-DF2 made the structures and vibrations, from starts that learned potentials proposed, and r²SCAN+rVV10, optB88-vdW and RPBE are single points on those structures. optB88-vdW is close kin to rev-vdW-DF2, so their agreement shows little. RPBE has no dispersion, so it binds large fragments too weakly, to the slab and to each other. A star marks what is adsorbed. Energies are electronic, with no zero-point energy unless they say so. PET-MAD ran with D3 dispersion. The slab is Co64Si64, with its lowest 64 atoms held, in a cell of 1.56 nm² by 27.5 Å, with a dipole correction. Its k-mesh is 2×2 shifted for structures and 2×2 shifted for energies, which are extrapolated from a Gaussian smearing of 0.2 eV. Each energy had a search for lower electronic states. rev-vdW-DF2's also tested for a magnet, and the other methods have spin only where it found one. In a bond or a structure the slab's atoms are marked (s) and the layer's (l), and z is from the slab's highest atom under the layer alone. Atoms count as bonded within 1.22 times the sum of their covalent radii plus 0.1 Å, and hollows of different stacking aren't told apart. Wavenumbers are with the slab held still, so by the reduced mass the stretch of a bond to one of its atoms is too low, by up to about half where that atom is much the lighter. The layer is held still too, so the stretch of a heavy atom's bond to one of its light atoms can be several times too low. The layer's copies are spectators, and whatever the equation names is added to them. Every structure has that same count, which stay whole on the slab but are arranged anew, and its energy is taken against the layer alone, as its own search arranged it, which needn't be the lowest way. What is added can squeeze the spectators into the rest of a small cell, which can cost more than on a wide face at this coverage. Only a metal atom that is added, bare or in a complex, may bond to spectators, and not if one of its ligands is their like. Any other bond to one counts as another species, and so as another step. Whether such a layer would form, or last at a process's temperature, isn't tested here.", "the_layer_alone_in_rev-vdW-DF2": {"copies_by_their_bonds": {"C to 1 Co and 1 Si; H to 1 Co": 8}}, "known_errors": ["Against 9 binding energies of H, O and small molecules on Ru, Rh and Ir, derived from measurements, the mean absolute error was 0.33 eV (29% of the mean size) in rev-vdW-DF2, 0.49 (43%) in r²SCAN+rVV10, 0.33 (29%) in optB88-vdW and 0.29 (25%) in RPBE. In rev-vdW-DF2, all of them were too strong. RPBE's error is mostly that of NH₃ and two alkanes, which it binds too weakly or not at all. In rev-vdW-DF2, 7 differences between them of over 0.2 eV (0.61 on average) were 25% off, and 100% had the right sign. So rev-vdW-DF2 missed our pass mark (0.2 eV and 25%, with differences under 50% off and 85% right in sign). Trends between faces are barely tested. No measured case had a halogen, a precursor or a large ligand, or was on Mo or a compound.", "In all 26 whole reactions that were checked against tabulated enthalpies (of metal halides, carbonyls and RuO₄), all four methods put the way from the gaseous precursor to the film too far uphill, by a mean 1.6 to 1.9 eV a molecule (47% to 57% of the mean size). Their spread doesn't show this error, and how it's shared among the steps is unknown.", "That check is of clean faces. Among spectators only two values were checked, water's binding among O on Ru and CO's barrier to burning among O on Rh (with 0.44 of a layer, against the measured 0.5), and the mean absolute error was 0.18 eV (20% of the mean size) in rev-vdW-DF2, 0.33 (37%) in r²SCAN+rVV10, 0.18 (21%) in optB88-vdW and 0.27 (30%) in RPBE. These are too few for a pass.", "A lower arrangement may exist. A fragment that is no step's reactant has seldom had such a start.", "Of 161 random states and tops on covered faces, a search twice as long from another seed found one lower by over 0.1 eV for 29 (18%), by 1.12 eV at most, and only a higher one for 25. It found one for 1 of the 2 that had none.", "In 14 random cases with no spin in the narrower cells, VASP's r²SCAN+rVV10 gave the saddles' heights over their two ends within 0.008 eV of this program's on average (1.0% of their mean size), and 0.04 eV at worst."], "search": "The learned potential PET-MAD relaxed 56 starts, and then 48 changes to the lowest. The starts brought the free molecule down onto the layer or into a hole in it, or took its poses from the clean face, so a lower form may lie behind a barrier. One more had DFT's state on the clean face, held while the spectators settled. Another learned potential relaxed the lowest again. DFT relaxed 4 of the proposed structures.", "reaction": "Co(Me-amd)2(g) → Co(Me-amd)2*", "its_energy_eV": {"covered": {"rev-vdW-DF2": -3.06, "r²SCAN+rVV10": -2.89, "optB88-vdW": -3.34, "RPBE": 0.34, "range": "3.68 eV, 153% of their mean size (0.45 eV without RPBE)", "signs": "differ, but only by RPBE's"}, "clean": {"rev-vdW-DF2": -4.86, "r²SCAN+rVV10": -4.98, "optB88-vdW": -4.9, "RPBE": -2.43}}, "rise_from_the_clean_face_eV": {"rev-vdW-DF2": 1.8, "r²SCAN+rVV10": 2.09, "optB88-vdW": 1.56, "RPBE": 2.76, "range": "1.20 eV, 58% of their mean size (0.53 eV without RPBE)", "signs": "agree"}, "entrance": "PET-MAD pressed the molecule through the layer onto the slab and lifted it off in several ways, and DFT relaxed only the highest point of the lowest one or two, with the height of its centre held and springs that keep its bonds from stretching far, which can raise it. A point whose layer then moved by over 0.8 Å is passed over, so the easiest way in may be lower. It lay 3.2 Å from the slab, and at -0.10 eV against the free molecule in rev-vdW-DF2. So no clear barrier over the gas was seen, but the potential may hide one further in. The layer moved by up to 0.3 Å in that relaxation, so a point further in may lie higher.", "in_rev-vdW-DF2": {"bonded": "Co to 3 Co and 2 Si; N to 1 Co (×2); N to 1 Si", "bonded_on_the_clean_face": "Co to 3 Co and 2 Si; N to 1 Co (×2); N to 1 Si", "bonds_to_the_slab_Å": {"Co1–Si(s)": [2.21, 2.21], "Co1–Co(s)": [2.46, 2.57, 2.69], "N12–Co(s)": [1.98], "N21–Si(s)": [1.89], "N27–Co(s)": [2.01]}, "own_bonds_Å": {"Co1–N6": 1.89, "C2–N6": 1.46, "N6–C7": 1.34, "C7–C8": 1.51, "C7–N12": 1.34, "N12–C13": 1.46, "C17–N21": 1.46, "N21–C22": 1.34, "C22–C23": 1.5, "Co1–N27": 2.15, "C22–N27": 1.35, "N27–C28": 1.48}, "bader_charge_e": -0.96, "bader_charges_e": {"Co1": 0.14, "C2": 0.34, "N6": -1.11, "C7": 1.01, "C8": 0.01, "N12": -1.08, "C13": 0.32, "C17": 0.33, "N21": -1.37, "C22": 0.97, "C23": 0.02, "N27": -1.08, "C28": 0.29}, "work_function_eV": {"the_layer_alone": 3.96, "with_it": 3.39}, "moment_of_the_cell_μB": 2.08, "to_the_nearest_spectators_Å": ["H14–H(l) 1.76", "H31–H(l) 1.95", "H18–H(l) 2.18"], "structure_Å": "Co1 0.00 0.00 1.01; C2 -0.63 1.01 3.60; H3 -0.70 2.04 3.99; H4 -0.53 0.33 4.47; H5 -1.58 0.79 3.10; N6 0.45 0.83 2.64; C7 1.70 1.19 2.94; C8 2.04 1.71 4.32; H9 1.14 2.03 4.86; H10 2.73 2.56 4.26; H11 2.53 0.93 4.92; N12 2.67 1.05 2.03; C13 4.03 1.23 2.53; H14 4.27 2.28 2.75; H15 4.21 0.64 3.45; H16 4.73 0.89 1.76; C17 -4.17 -1.77 2.64; H18 -4.27 -2.74 3.15; H19 -4.29 -0.96 3.38; H20 -4.99 -1.70 1.90; N21 -2.91 -1.68 1.92; C22 -1.77 -1.89 2.57; C23 -1.83 -2.19 4.05; H24 -2.19 -3.22 4.20; H25 -0.86 -2.09 4.54; H26 -2.54 -1.52 4.56; N27 -0.59 -1.87 1.90; C28 0.63 -2.20 2.67; H29 0.89 -1.40 3.38; H30 1.45 -2.30 1.96; H31 0.52 -3.14 3.22; Co(s) -1.42 0.20 -0.99; Si(s) 0.84 -0.75 -0.89; Si(s) 0.21 1.92 -0.08; Co(s) 2.40 0.78 0.09; Co(s) -0.66 -2.23 -0.08; Si(s) -2.87 -1.34 0.06; H(l) 4.79 3.92 2.42; H(l) 0.47 -4.99 2.58; H(l) -6.10 -3.80 2.59"}, "notes": ["Each method takes the free molecule at its own lowest spin, with 1 unpaired electron in rev-vdW-DF2, but 3 in r²SCAN+rVV10. On the surface they all began from rev-vdW-DF2's spin, so one that favours another may bind it too weakly, by up to several tenths of an eV."], "notes_on_the_results": {"doubts": ["Co(Me-amd)2* has a moment, but r²SCAN+rVV10 would make the whole slab a magnet. So that method ran without spin, and its energy includes rev-vdW-DF2's change with spin, of -0.08 eV.", "Co(Me-amd)2* on the clean face has a moment, but r²SCAN+rVV10 would make the whole slab a magnet. So that method ran without spin, and its energy includes rev-vdW-DF2's change with spin, of -0.06 eV."]}, "run_times": ["a search for a fragment's layers with the learned potential PET-MAD (224 atoms): 8,632 s on 16 vCPUs (AMD EPYC).", "anneals by molecular dynamics, and relaxations with a learned potential, and not DFT (160 atoms): 104 s on one shared H100.", "relaxations with a learned potential, and not DFT, 2 runs (160 to 191 atoms): 1 to 2 s each on one shared H100.", "rev-vdW-DF2 relaxation of a slab in our DFT code, 8 runs (160 to 191 atoms): 235 to 3,256 s each on 16 vCPUs (AMD EPYC, Intel Xeon).", "rev-vdW-DF2 single point on a slab in our DFT code, with a search for lower electronic states, 7 runs (160 to 191 atoms): 67 to 5,183 s each on 16 vCPUs (AMD EPYC, Intel Xeon).", "a search for a fragment's poses with the learned potential PET-MAD (159 atoms): 3,220 s on 16 vCPUs (AMD EPYC).", "a search for a fragment's poses among spectators with the learned potential PET-MAD (191 atoms): 4,431 s on 16 vCPUs (Intel Xeon).", "a search for spectators' places around a held fragment with the learned potential PET-MAD (191 atoms): 392 s on 16 vCPUs (Intel Xeon).", "r²SCAN+rVV10 single point on a slab in our DFT code, with a search for lower electronic states, 3 runs (160 to 191 atoms): 416 to 1,026 s each on 16 vCPUs (Intel Xeon).", "optB88-vdW single point on a slab in our DFT code, with a search for lower electronic states, 3 runs (160 to 191 atoms): 58 to 2,707 s each on 16 vCPUs (AMD EPYC, Intel Xeon).", "RPBE single point on a slab in our DFT code, with a search for lower electronic states, 3 runs (160 to 191 atoms): 51 to 3,699 s each on 16 vCPUs (AMD EPYC, Intel Xeon).", "rev-vdW-DF2 force constants of an adsorbate by finite differences in our DFT code, 6 runs (191 atoms): 2,052 to 6,590 s each on 16 vCPUs (AMD EPYC, Intel Xeon).", "rev-vdW-DF2 relaxation with a molecule's height held in our DFT code, with the learned potential PET-MAD choosing the steps, 2 runs (191 atoms): 782 to 1,338 s each on 16 vCPUs (AMD EPYC)."]}